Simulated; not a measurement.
{"material": "amorphous Sb₄₅Se₅₅", "nominal_atomic_percent": {"Sb": 45.0, "Se": 55.0}, "how_its_cells_were_made": "A learned potential (a NEP) cooled 6 melts of about 100 atoms (starting temperature 1200 K) at 0.7 to 2.1 K/ps, under 0.3 GPa, and another, PET-MAD, annealed them. VASP, in r²SCAN+rVV10 without spin, then relaxed each glass's atoms and volume at 0 K. The melts were cooled under a load, which was chosen to bring six trial glasses near their measured densities. So fast a quench leaves more disorder than a real glass has, and the composition may really crystallise or unmix.", "cell": "Number 2 of 6. One cell's values scatter about the glass's.", "atoms_in_the_cell": {"Sb": 46, "Se": 56}, "structure": {"method": "A learned potential's quench, last relaxed in r²SCAN+rVV10 by our DFT code.", "cubic_cell_side_angstrom": 14.541, "positions_angstrom": {"Sb": [[7.32, 8.3, 7.32], [12.1, 6.23, 14.28], [1.82, 9.46, 2.9], [3.18, 10.09, 13.13], [6.73, 2.88, 10.73], [8.86, 14.26, 0.7], [7.77, 0.97, 3.88], [12.16, 10.09, 2.54], [2.19, 7.28, 10.73], [0.48, 11.98, 0.44], [3.09, 3.78, 11.8], [9.9, 2.83, 3.43], [6.48, 11.41, 9.9], [10.09, 10.32, 4.67], [0.06, 10.86, 8.02], [1.73, 7.23, 6.34], [13.11, 3.91, 10.59], [2.88, 12.99, 1.83], [6.26, 3.42, 6.78], [6.43, 7.89, 10.83], [2.75, 3.56, 1.31], [1.85, 0.91, 4.88], [3.64, 12.47, 7.5], [9.41, 14.37, 12.27], [12.3, 11.92, 13.31], [13.6, 3.14, 6.92], [6.31, 4.69, 0.62], [6.12, 10.69, 4.51], [11.9, 7.74, 7.09], [1.98, 0.34, 7.73], [12.57, 5.44, 4.17], [9.19, 4.47, 14.15], [1.73, 6.17, 0.44], [7.51, 7.23, 3.3], [3.43, 4.0, 7.31], [10.94, 14.0, 6.31], [6.79, 0.75, 7.89], [8.86, 8.45, 14.24], [5.51, 13.93, 13.95], [12.91, 0.03, 9.93], [0.71, 0.82, 13.18], [12.57, 7.76, 10.77], [3.81, 4.3, 3.9], [14.43, 3.06, 1.74], [12.2, 14.05, 2.51], [10.9, 10.99, 9.47]], "Se": [[0.95, 9.46, 14.48], [9.83, 13.21, 8.66], [8.48, 6.66, 12.46], [1.76, 12.67, 12.86], [6.44, 7.41, 0.87], [11.17, 5.66, 10.3], [9.08, 2.9, 12.09], [14.1, 13.91, 7.51], [3.75, 7.42, 12.9], [0.29, 4.35, 4.79], [4.33, 1.78, 4.5], [6.36, 10.11, 12.19], [7.5, 4.49, 8.84], [6.45, 4.54, 3.33], [0.17, 0.46, 1.91], [12.06, 1.48, 4.34], [8.16, 10.01, 2.88], [13.32, 7.86, 4.9], [4.31, 12.9, 9.94], [3.91, 2.75, 9.55], [14.39, 3.35, 13.7], [13.42, 11.33, 10.32], [5.17, 9.35, 8.76], [0.29, 8.15, 8.38], [2.47, 12.99, 4.4], [6.89, 13.96, 11.69], [8.7, 8.52, 9.54], [5.52, 4.71, 12.18], [12.24, 10.58, 6.87], [9.7, 7.58, 5.64], [3.87, 6.51, 7.79], [11.57, 4.78, 6.57], [8.85, 1.33, 6.3], [3.99, 10.63, 1.98], [0.3, 4.59, 8.72], [12.36, 14.49, 13.29], [2.03, 9.83, 10.8], [3.37, 1.48, 12.85], [10.44, 2.39, 0.94], [2.49, 9.59, 5.57], [13.54, 12.07, 3.6], [7.06, 12.3, 0.63], [9.77, 13.03, 4.17], [5.48, 8.13, 4.65], [14.46, 6.48, 12.03], [0.55, 1.24, 10.6], [6.77, 1.38, 0.56], [5.54, 13.81, 6.21], [10.27, 7.09, 1.51], [11.69, 2.23, 9.04], [10.73, 11.52, 0.87], [7.67, 10.8, 6.62], [9.95, 11.64, 12.04], [13.89, 6.52, 1.63], [11.71, 8.59, 13.18], [2.88, 7.12, 2.57]]}}, "density": {"method": "The volume that VASP's r²SCAN+rVV10 gave after the learned potential's quench.", "known_error": "It was about 4% under the measured density in 32 chalcogenide glasses and films.", "g_per_cm3": 5.41}, "thermal_conductivity": {"method": "Calculated by the harmonic theory of Allen and Feldman, in r²SCAN+rVV10 without spin, by our plane-wave PAW DFT code. That relaxed the cell's atoms again at its volume, to 0.003 eV/Å, and found its force constants by perturbation theory, at 300 eV and Γ. They were interpolated to 4×4×4 wavevectors, with the long-ranged forces of the Born charges. A mode's diffusivity sums its couplings to the others by the heat flux, and we gave that sum's delta function a Gaussian's standard deviation of 0.32 meV, which is four spacings of the lower half of the modes. The modes have Bose–Einstein statistics, and the structure is frozen at every temperature. Anharmonicity, the long free paths of sound waves, any electrons' heat and a film's interfaces are left out.", "known_error": "It usually reads low, and it failed its check on changes. For about 35 chalcogenide glasses and films at room temperature, it gave a median of about 0.75 of the measured value, and 0.6 to 1.15 for eight in ten. Most bulk selenides read about 0.7, as did Ge₂Sb₂Te₅, the best-measured film, while one laboratory's films and two Te-rich glasses mostly read high. It followed the changes among bulk Ge–Ga–Se glasses, but among like tellurides it did worse than assuming none. Other temperatures are unchecked, and many such glasses soften or crystallise below 600 K.", "at_300_k_w_per_m_k": 0.189, "along_x_y_and_z_at_300_k_w_per_m_k": [0.16, 0.201, 0.207], "by_temperature_w_per_m_k": {"100 K": 0.17, "150 K": 0.181, "200 K": 0.186, "250 K": 0.188, "300 K": 0.189, "400 K": 0.191, "500 K": 0.191, "600 K": 0.192}}, "dielectric_response": {"method": "Perturbation theory in r²SCAN+rVV10 by our DFT code, on one shifted k-point, with the ions' part from the harmonic modes at Γ. One soft mode can dominate that part in a cell.", "known_error": "These weren't checked against measurements, and defect levels in a quenched cell's gap can inflate them. In 99 chalcogenide cells the electronic constant was a median 6% above that of a method in VASP, and the static one 9%. In this cell, the program warned that the k-points may be too few for this response.", "electronic_dielectric_constant": 14.7, "static_dielectric_constant": 39.7, "mean_born_charges_e": {"Sb": 2.74, "Se": -2.25}}, "notes_on_the_results": {"remarks": ["1 of the 6 melts showed Bragg peaks at first, and ended amorphous only when cooled again, faster."]}, "run_times": ["r²SCAN+rVV10 relaxation, perturbation theory with a field and Allen–Feldman sums in our DFT code (102 atoms): 1,121 s on 16 vCPUs (AMD EPYC)."]}